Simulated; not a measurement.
{"formula": "SrRu(BO3)2", "space_group": "R-3", "property": "band gap and magnetic moments under pressure", "method": {"name": "r²SCAN, from cells of slightly less and more volume with the shape and atoms relaxed, at 0 K", "program": "dft", "known_error": "In our tests of r²SCAN on nine mostly stiff crystals without moments, the gap's dE/d ln V was on average 1.0 eV from the measured one and its dE/dP 7 meV per GPa, though a soft crystal's error per GPa can be many times that, and those tests say nothing of a magnet's slopes."}, "notes": ["The remaining notes are on the crystal's structure and ground state.", "r²SCAN can choose the wrong magnetic order, or give one to a crystal that really has none."], "caution": "Some of these results are doubtful; see the notes after them.", "values": {"gap_slope_with_pressure_meV_per_GPa": -4.3, "gap_slope_with_log_volume_eV": 0.49, "least_direct_gap_slope_with_log_volume_eV": 0.41, "log_moment_slope_with_log_volume": 0.14, "hydrostatic_bulk_modulus_GPa": 114}, "structure": {"cell": {"a": 4.891, "c": 16.62}, "sites": [["Sr", "3a", 0, 0, 0], ["Ru", "3b", 0, 0, 0.5], ["B", "6c", 0, 0, 0.2324], ["O", "18f", 0.0315, 0.4133, 0.9033]], "relaxed_in": "r²SCAN", "starting_structure": "a calculated one from the Open Quantum Materials Database"}, "ground_state": {"method": "r²SCAN", "program": "dft", "energy_above_hull_meV_per_atom": 71, "band_gap_eV": 0.5, "magnetic_order": "antiferromagnetic"}, "notes_on_the_results": {"notes": ["With 2% less and more volume (steps of 0.02 in ln V), and the shape and atoms relaxed, in the same magnetic order, the pressure changes by +2.38 and −2.18 GPa, which is a bulk modulus of 114 GPa. Each 1% of volume changes a by 0.15% and c by 0.70%.", "The r²SCAN gap changes by −9 meV when squeezed and by +10 meV when stretched, so dE/d ln V is 0.49 eV and dE/dP is −4.3 meV per GPa.", "The least direct gap changes by −8 meV when squeezed and by +8 meV when stretched, so its dE/d ln V is 0.41 eV and its dE/dP is −3.6 meV per GPa.", "The integral of the spin density's size, which is 0.20 μB per atom, changes by −0.29% when squeezed and by +0.28% when stretched, so d ln m/d ln V is 0.14.", "A slope of under 1 eV in the volume is within the method's error, so even its sign is unsure.", "The remaining notes are on the crystal's structure and ground state.", "In its magnetic order, a distortion strains the crystal by up to 2.2% and shifts atoms by up to 0.04 Å, which is averaged out in the structure that is given.", "Without a U, the gap in r²SCAN of a compound with moments on an open d shell can be several times too narrow.", "The ground state leaves out spin–orbit coupling, which is strong on Ru, and can change or remove the moments, and with them the order and any gap."]}, "run_times": {"this_property": ["r²SCAN relaxation in a fixed cell, 9 runs (20 atoms, 168 k-points, spin-polarised): from 35 s (2 steps) to 84 s (6 steps) on 16 vCPUs (Intel Xeon), summing to 8.9 min.", "r²SCAN single point with band energies, 3 runs (20 atoms, 168 k-points, bands at 95 k-points, spin-polarised): 35 to 45 s each on 16 vCPUs (Intel Xeon), summing to 2.0 min.", "Together these used 2.9 vCPU-hours."]}}